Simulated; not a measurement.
{"formula": "Ir3Si2", "space_group": "P-3m1", "property": "Raman spectrum", "method": {"name": "harmonic modes at Γ, from force constants by perturbation theory in r²SCAN", "program": "The DFT code, with our own scripts for the modes and their symmetries", "known_error": "In our tests on 8 metals, half of 23 measured Raman lines were met within 2.1%, but three were 13 to 15% off."}, "notes": ["Only a few kinds of bond are examined in naming a mode's motion, so it may also stretch others.", "The lines' areas aren't calculated.", "The k-points can move a metal's low modes far: in our tests a denser mesh raised one by half in one metal, and made a large imaginary one real in another.", "The values leave out spin–orbit coupling."], "caution": "Some of these results are doubtful; see the notes after them.", "values": {"lines_allowed_by_symmetry": 4, "strongest_line_cm-1": null, "strongest_line_percent_of_area": null, "strongest_line_efficiency_1e-9_per_cm_per_sr": null, "total_efficiency_1e-9_per_cm_per_sr": null, "lines": [{"frequency_cm-1": 143, "symmetry": "Eg", "kinetic_energy_and_motion": "Ir 91%"}, {"frequency_cm-1": 177, "symmetry": "A1g", "kinetic_energy_and_motion": "Ir 98%"}, {"frequency_cm-1": 333, "symmetry": "A1g", "kinetic_energy_and_motion": "Si 98%; stretches Ir–Si"}, {"frequency_cm-1": 389, "symmetry": "Eg", "kinetic_energy_and_motion": "Si 91%; stretches Ir–Si"}], "optical_modes_by_where_symmetry_allows_them": {"Raman": "2A1g + 2Eg", "infrared": "2A2u + 2Eu"}}, "structure": {"cell": {"a": 3.976, "c": 5.152}, "sites": [["Ir", "1a", 0, 0, 0], ["Ir", "2d", "1/3", "2/3", 0.3272], ["Si", "2d", "1/3", "2/3", 0.7952]], "relaxed_in": "r²SCAN", "starting_structure": "a calculated one from the Open Quantum Materials Database"}, "ground_state": {"method": "r²SCAN", "program": "dft", "energy_above_hull_meV_per_atom": 0, "magnetic_order": "none"}, "notes_on_the_results": {"notes": ["In r²SCAN the crystal has no gap, so any laser would be in resonance.", "A separate calculation of its harmonic spectrum, by frozen waves, found no imaginary mode at its own wavevectors."]}, "run_times": {"this_property": ["r²SCAN DFPT Γ-point phonons with their ground state (5 atoms, 1,470 k-points): 80 s on 16 vCPUs (AMD EPYC)."]}}